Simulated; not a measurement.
{"formula": "CsAuBr2Cl6", "space_group": "P1", "property": "relaxed structure and formation energy", "method": {"name": "r²SCAN+rVV10", "program": "dft"}, "notes": ["The values with spin–orbit coupling rest on a further run, with no atom moved. All the others leave it out.", "The hull is built from a list of measured and predicted phases of these elements, in the same method. Most of those were relaxed by a learned potential and then loosely by DFT, which in a few left the potential's cell as it was.", "In our tests the cohesive energies of 22 transition metals missed by 0.4 eV per atom on average, and a compound carries its elements' errors in proportion.", "A label such as Br1 counts that element's sites, in the structure's order.", "The formation energy is relative to bcc Cs, fcc Au, solid Br₂ and Cl₂ molecules.", "Our list of phases has no other structure of this formula, so none was compared.", "In our tests on compounds of Rh, Ir, Pd, Pt or Au with oxygen or a halogen, the gap in r²SCAN+rVV10 was typically 30 to 50% narrower than HSE06's, which may itself be too wide."], "caution": "Some of these results are doubtful; see the notes after them.", "values": {"formation_energy_eV_per_atom": -0.745, "energy_above_hull_meV_per_atom": 33, "cohesive_energy_eV_per_atom": 2.29, "band_gap_eV": 1.56, "gap_is_direct": false, "least_direct_gap_eV": 1.63, "density_g_per_cm3": 3.77, "volume_Å3_per_atom": 30.96, "magnetic_order": "none", "formation_energy_with_spin_orbit_eV_per_atom": -0.751, "band_gap_with_spin_orbit_eV": 1.57, "least_direct_gap_with_spin_orbit_eV": 1.64, "dimensions_of_bonding": 3, "is_polar": true, "nearest_neighbours_Å": {"Br–Cl": 2.24, "Au–Cl": 2.28, "Cs–Cl": 3.51}, "neighbours": {"Cs": "10 Cl at 3.51 to 3.99 Å and 3 Br (1 at 3.74, 1 at 3.89 and 1 at 4.08 Å) [1 more Br at 4.72 Å]", "Au": "5 Cl (4 at 2.28 to 2.32 and 1 at 3.22 Å) [AuCl₄ square; 1 more Cl at 3.51 Å]", "Br1": "2 Cl at 2.24 and 2.68 Å (177° apart) and 2 Cs at 3.89 and 4.08 Å", "Br2": "2 Cl at 2.24 and 2.65 Å (174° apart) and 1 Cs at 3.74 Å", "Cl1 and Cl4": "1 Au at 2.31 to 2.32 Å, 1 Br at 2.65 to 2.68 Å (Au–Cl–Br 113 to 118°) and 1 Cs at 3.56 to 3.70 Å", "Cl2": "1 Br at 2.24 Å, 1 Au at 3.22 Å and 2 Cs at 3.58 and 3.99 Å", "Cl3": "1 Au at 2.28 Å and 2 Cs at 3.57 and 3.85 Å", "Cl5": "1 Br at 2.24 Å and 2 Cs at 3.73 and 3.78 Å", "Cl6": "1 Au at 2.29 Å and 2 Cs at 3.51 and 3.96 Å"}, "lowest_mixture_of_other_formulas": [{"formula": "CsAuCl4", "space_group": "C2/c", "share_of_atoms": 0.6, "formation_energy_eV_per_atom": -1.208, "structure_is_from": "the Materials Project"}, {"formula": "BrCl", "space_group": "Cmcm", "share_of_atoms": 0.4, "formation_energy_eV_per_atom": -0.132, "structure_is_from": "the Materials Project"}], "energy_above_that_mixture_meV_per_atom": 33}, "structure": {"cell": {"a": 7.313, "b": 7.45, "c": 7.222, "alpha": 64.86, "beta": 60.95, "gamma": 83.02}, "sites": [["Cs", "1a", 0, 0, 0], ["Au", "1a", 0.6429, 0.2509, 0.4864], ["Br", "1a", 0.4154, 0.7807, 0.2041], ["Br", "1a", 0.8846, 0.5252, 0.7441], ["Cl", "1a", 0.3662, 0.3816, 0.4188], ["Cl", "1a", 0.4375, 0.1138, 0.0397], ["Cl", "1a", 0.5359, 0.9546, 0.527], ["Cl", "1a", 0.7141, 0.5455, 0.4868], ["Cl", "1a", 1.059, 0.5264, -0.0729], ["Cl", "1a", 0.9337, 0.1192, 0.5129]], "relaxed_in": "r²SCAN+rVV10", "before_relaxation": {"source": "a calculated one from the Alexandria database", "space_group": "P1", "cell": {"a": 7.481, "b": 7.54, "c": 8.314, "alpha": 67.69, "beta": 64.85, "gamma": 86.29}, "sites": [["Cs", "1a", 0, 0, 0], ["Au", "1a", 0.6623, 0.2855, 0.563], ["Br", "1a", 0.4185, 0.7659, 0.3145], ["Br", "1a", 0.8731, 0.5296, 0.8124], ["Cl", "1a", 0.3646, 0.4169, 0.5854], ["Cl", "1a", 0.4461, 0.0663, 0.0958], ["Cl", "1a", 0.5165, 0.9988, 0.6104], ["Cl", "1a", 0.8034, 0.5815, 0.5148], ["Cl", "1a", 0.9507, 0.4874, 0.0597], ["Cl", "1a", 0.9525, 0.1495, 0.5449]]}}, "notes_on_the_results": {"notes": ["DFT reaches this structure both by itself and after a learned potential has taken the relaxation's first steps. No distortion of lower symmetry was looked for, except any that an order of spins or orbitals brings, so the crystal may be unstable against one.", "The crystal's relaxation moved far from the starting structure.", "No moments survive from a start with parallel spins.", "The band gap is indirect, from the zone-boundary point k = (0, 0.5, 0) to the zone-boundary point k = (0, 0, 0.5). The least direct gap lies at Γ. Here k is in the reciprocal axes of the conventional cell."], "on_the_method": {"known_error": "On compounds with a large volume per atom in our tests, it missed measured formation enthalpies by 0.06 eV per atom and volumes by 1.7% on average. Its competing phases and elements may have used any of our builds. Put on one zero, their energies agreed within 0.13 meV per atom in nine of ten, but about one magnetic run in fifty ended in another state."}}, "run_times": {"relaxation_and_ground_state": ["The learned potential PET-MAD, first guess at the structure, which DFT may not use (10 atoms): 10 s on 4 vCPUs (AMD EPYC).", "r²SCAN+rVV10 single point, 3 runs (10 atoms): from 9 s (36 k-points, spin-polarised) to 14 s (3×3×3 k-mesh, spin-polarised) on 16 vCPUs, summing to 35 s.", "r²SCAN+rVV10 single point (10 atoms, 3×3×3 k-mesh): 16 s on 4 vCPUs (Intel Xeon).", "r²SCAN+rVV10 relaxation, 4 runs (10 atoms): from 6 s (36 k-points, 2 steps) to 55 s (36 k-points, 14 steps) on 16 vCPUs (Intel Xeon), summing to 89 s.", "r²SCAN+rVV10 single point with band energies, 2 runs (10 atoms, 36 k-points): 10 s (bands at 125 k-points) and 12 s (bands at 67 k-points) on 16 vCPUs (Intel Xeon).", "r²SCAN+rVV10 single point with band energies (10 atoms, 36 k-points, bands at 15 k-points): 25 s on 4 vCPUs (Intel Xeon).", "r²SCAN+rVV10+SOC single point with band energies (10 atoms, 3×3×3 k-mesh, bands at 14 k-points): 15 s on 16 vCPUs (Intel Xeon).", "Together these used 46 vCPU-minutes."]}}